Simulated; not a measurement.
{"formula": "KNpCl5", "space_group": "C2/c", "property": "magnetic ordering temperature, exchange couplings and magnons", "method": {"name": "r²SCAN+U (U = 1 eV on Np) fit to collinear orders' energies, with a classical Monte Carlo", "program": "The DFT code and UppASD 6.0.2", "known_error": "Our tests had too few crystals with such spins to give its error."}, "notes": ["These values belong to the calculated collinear order, which may well not be the real one, and another order would have others.", "The couplings are from the energies of collinear orders, with the relaxed crystal held. 13 runs were made, in cells of up to 28 atoms. The k-meshes have 12 to 30 points.", "The Curie–Weiss temperature is much rougher than an ordering temperature, and can have the wrong sign where couplings compete.", "With the same couplings, quantum spins S would have mean-field and Curie–Weiss temperatures (S + 1)/S times as large as these classical ones.", "With a U the couplings and magnons may still be too strong. Classical spins order too low, which can hide that in the temperature.", "The remaining notes are on the crystal's structure and ground state.", "The ground state's moments on neptunium are the spins alone, without the orbital moments that spin–orbit coupling brings. The real moments on neptunium, and their order, may be quite different, or they may vanish.", "With spin–orbit coupling a gap in r²SCAN+U is usually too narrow, so it needn't be nearer the real one than the gap without.", "r²SCAN+U can choose the wrong magnetic order, or give one to a crystal that really has none."], "caution": "Some of these results are doubtful; see the notes after them.", "values": {"neel_temperature_K": null}, "structure": {"cell": {"a": 11.981, "b": 8.342, "c": 10.616, "beta": 113.72}, "sites": [["K", "4e", 0, 0.4676, 0.25], ["Np", "4a", 0, 0, 0], ["Cl", "4e", 0, 0.0742, 0.25], ["Cl", "8f", 0.0757, 0.2906, 1], ["Cl", "8f", 0.2185, 0.1024, 0.6198]], "relaxed_in": "r²SCAN+U (U = 1 eV on Np)", "starting_structure": "a calculated one from the Alexandria database"}, "ground_state": {"method": "r²SCAN+U", "program": "dft", "energy_above_hull_meV_per_atom": 27, "magnetic_order": "antiferromagnetic", "kind_of_order_is_decided_in_this_method": false}, "notes_on_the_results": {"notes": ["Because of the f moments of Np, none of the figures below is given as a value.", "They are fitted to E = −Σ J e·e over pairs of unit vectors, so a positive J favours parallel spins. There are 5 couplings, out to 8.3 Å, which take in those of longer bonds. The fit misses the energies by 0.00 meV per spin, where those energies span 0.24 meV per spin. The spins are Np 3.0 μB, by the orders' net moments. Spin–orbit coupling is left out, and the functional describes the f moments of Np badly, so what follows may be far from the truth.", "The chief couplings in meV, each with the first atom's number of such neighbours and how their spins lie: Np–Np −0.11 (2 at 5.31 Å, opposed), +0.01 (2 at 7.30 Å, parallel), 0.00 (2 at 7.30 Å, parallel), 0.00 (4 at 7.47 Å, opposed), +0.01 (2 at 8.34 Å, parallel).", "All of one atom's couplings add up to: Np +0.24 meV. In such a sum each counts as positive where it favours this order. In the model, parallel spins lie 0.21 meV per spin above this order, with the structure held.", "In the model this order is stable against every small turn, so no spiral, canting or other order lies lower.", "In a classical Monte Carlo (UppASD) it orders at 0.37 K, against 0.93 K in mean field. The Curie–Weiss temperature is −0.70 K for these classical spins.", "Magnons, by UppASD's linear spin-wave theory without anisotropy: their band is 0.18 meV wide, and long waves travel at 0.11 km/s in the fastest direction and 0.02 in the slowest.", "The remaining notes are on the crystal's structure and ground state.", "The magnetic order is undecided, since the lowest states are too close to rank with confidence.", "The gap depends on the order: in r²SCAN+U and on the same k-points, another state, with a net moment of 3.0 μB per formula unit, has a gap that is 0.16 eV narrower."]}, "run_times": {"this_property": ["r²SCAN+U single point, 12 runs (spin-polarised): from 27 s to 75 s (both of those: 28 atoms, 12 k-points) on 16 vCPUs, summing to 9.7 min.", "r²SCAN+U single point (14 atoms, 30 k-points, spin-polarised): 40 s on 4 vCPUs (AMD EPYC).", "UppASD, classical Heisenberg Monte Carlo temperature scan with the model's ground state and spin waves (2 spins and 12 couplings per cell, supercells of some thousands of spins): 15 s on 16 vCPUs (Intel Xeon).", "Together these used 2.7 vCPU-hours."]}}